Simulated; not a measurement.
{"material": "Y₅Si₃ on AlGaN₂(000-1)", "family": "contacts to nitride semiconductors", "design": {"semiconductor": "AlGaN2", "face": "(000-1)", "contact": "Y5Si3"}, "name": "Y₅Si₃ on AlGaN₂(000-1)", "semiconductor": "AlGaN2", "semiconductor_face": "(000-1)", "contact": "Y5Si3", "contact_structure": "Mn₅Si₃ type", "contact_space_group": "P6_3/mcm", "spin": "none, so any magnetic order is left out", "terminating_element": null, "segregated_element": null, "method": "Periodic cells of alternating semiconductor and contact, each with two interfaces and its own orientation of the contact, which takes the strain. The learned potential PET-MAD chose each cell's endings and arrangement. Our DFT code then relaxed all but the semiconductor's middle in r²SCAN (PAW, 480 eV). A barrier joins r²SCAN's Fermi level to the bulk's HSE06 band edges through the electrostatic potential in that middle, with spin–orbit coupling in the valence edge. It is the named face's, and the interface energy is the mean of that face's and the opposite one's. The interface energy is against the bulk semiconductor and the strained contact, whose strain energy is the learned potential's, at the chemical potentials given, which are in the middle of any range that is left free, and against the pure element for any added atoms. That with no reservoir has each cell at the potentials that favour it least, of those that the two crystals allow with the difference between the two mixed elements held as given. A relaxation has settled once its forces are under 0.12 eV/Å and the next step promises under 0.03 eV, or once they are under 0.35 eV/Å and two steps have gained under 0.03 eV.", "check_against_measurements": {"summary": "This method failed its comparison with measurements on such contacts. Against published electron barriers of 13 contacts on GaN and AlN, it was 1.16 eV off (root mean square), though studies of n-type and p-type layers differ by more than that among themselves. Within one study, the difference between two contacts was 1.00 eV off, which is worse than the 0.42 eV of predicting none. AlGaN₂, BN, most compounds and interface energies are unchecked. That comparison came before the search was made to favour stoichiometric faces, and a rerun of most of its cases was still worse than predicting none. The calculated gaps of GaN and AlN are 3.15 and 5.61 eV, against a measured 3.43 (Liu et al., MRS Proceedings) and 6.02 (Physical Review B 82, 075208, 2010). So these values are this method's, and aren't known to be a real contact's.", "properties": {}}, "notes": ["across this face the ordered alloy is a stack of pure planes, and each face is tried with only three of its four endings, so which parent compound's layer the contact meets, and a surplus of up to a plane, needn't be a preference", "on this polar face the barrier is rough, as the potential's slope in the semiconductor's middle is followed in a straight line to the face", "every interface is clean and at 0 K; the search lets the outer 3 to 4 Å of each crystal mix, which for a reactive metal can take up most or all of the contact, as that may be only 11 Å thick", "the search is short and can miss the lowest arrangement, and the barriers have no image lowering or band bending", "the k-mesh is shifted to leave out the zone's centre, so states at a band's very edge aren't sampled; a negative barrier means that the Fermi level lies in the band, and its size is rough", "VASP supplied the band edges' small steps from the k-mesh to the true extrema, and the spin–orbit shift", "the two mixed elements' chemical potentials differ as the energies of formation of AlN and GaN do, or as nearly as the contact allows", "in choosing the cells, any more or less N than a stoichiometric face has was priced at whichever end of the semiconductor's range of chemical potentials favours it least", "AlGaN₂ is an ordered crystal, which stands for the alloy with equal parts", "the search could add or remove outer atoms, so the element that meets the contact needn't be the one that usually ends this face"], "caution": "Some of these results are doubtful; see the notes after them.", "electron_barrier_eV": 2.11, "hole_barrier_eV": 2.08, "hse06_band_gap_eV": 4.18, "interface_energy_J_per_m2": 0.46, "interface_energy_with_no_reservoir_J_per_m2": 1.06, "values_are": "means over the cells", "cells_without_a_result": 0, "barrier_standard_error_eV": 0.27, "barrier_standard_error_is": "from the 0.27 eV by which such a contact's cells usually scatter", "chemical_potentials_against_the_elements_eV": {"Al": -2.6, "Ga": -0.65, "N": -0.65, "Y": -0.65, "Si": -1.08}, "cells": [{"contact_face": "(0001)", "contact_strains_percent": [-1.6, -1.6], "area_angstrom2": 60.0, "formula": "Al27Ga28N61Si12Y21", "electron_barrier_eV": 2.11, "hole_barrier_eV": 2.08, "interface_energy_J_per_m2": 0.46, "rough_electron_barrier_at_the_opposite_face_eV": 1.34, "depth_of_the_deepest_atom_whose_bonding_differs_from_the_bulks_angstrom": 5.2, "k_mesh": [4, 4, 1], "largest_force_eV_per_angstrom": 0.205, "relaxation_settled": true, "thickest_mixed_layer_angstrom": 4.0, "contact_atoms": 33, "contact_atoms_over_3.6_angstrom_from_the_semiconductors": 15, "structure_from_the_learned_potential": {"lattice_angstrom": [[6.291, 5.448, 0.0], [-7.864, 2.724, 0.0], [1.061, 3.02, 34.981]], "species": ["Si", "Si", "Si", "Y", "Y", "Y", "Y", "Y", "N", "Y", "Si", "Si", "Si", "N", "Y", "Y", "N", "N", "N", "Y", "Ga", "Ga", "N", "N", "Ga", "Ga", "N", "N", "N", "N", "N", "Ga", "Ga", "Ga", "Al", "Al", "Al", "Al", "Al", "Al", "Al", "N", "N", "N", "N", "N", "N", "N", "Ga", "Ga", "Ga", "Ga", "Ga", "Ga", "Ga", "N", "N", "N", "N", "N", "N", "N", "Al", "Al", "Al", "Al", "Al", "Al", "Al", "N", "N", "N", "N", "N", "N", "N", "Ga", "Ga", "Ga", "Ga", "Ga", "Ga", "Ga", "N", "N", "N", "N", "N", "N", "N", "Al", "Al", "Al", "Al", "Al", "Al", "Al", "N", "N", "N", "N", "N", "N", "N", "Ga", "Ga", "Ga", "Ga", "Ga", "Ga", "Ga", "N", "N", "N", "N", "N", "N", "N", "Al", "Al", "Al", "Al", "Al", "Al", "N", "Y", "N", "N", "N", "N", "N", "N", "Y", "Y", "Y", "Y", "Si", "Si", "Si", "Y", "Y", "Y", "Si", "Y", "Y", "Si", "Si", "Y", "Y"], "cartesian_positions_angstrom": [[-0.421, 5.571, -14.911], [2.972, 2.797, -14.615], [-1.11, 1.148, -14.5], [-2.682, 3.601, -14.697], [2.429, 5.692, -14.687], [-6.177, 2.934, -14.454], [0.301, 3.449, -12.873], [5.249, 3.747, -12.876], [-1.959, 3.929, -12.524], [-2.558, 1.782, -11.764], [0.315, 0.737, -11.82], [2.654, 4.651, -11.456], [-1.902, 4.312, -10.83], [-1.895, 5.994, -10.761], [0.33, 6.466, -10.956], [2.751, 1.83, -10.757], [2.898, 5.92, -10.146], [-3.229, 3.528, -10.064], [-6.701, 3.015, -10.151], [5.216, 4.946, -9.686], [-3.095, 3.58, -8.134], [1.943, 6.261, -8.423], [0.271, 5.508, -8.89], [1.696, 2.616, -8.45], [0.082, 3.579, -9.158], [-6.298, 3.413, -8.229], [-1.457, 2.845, -7.403], [-4.672, 2.592, -7.491], [3.197, 5.356, -7.273], [6.332, 5.352, -7.363], [-3.056, 5.392, -7.381], [-0.947, 5.88, -7.457], [3.165, 3.512, -7.765], [-1.507, 0.999, -7.275], [-4.678, 2.678, -5.545], [-3.113, 5.424, -5.438], [-1.542, 2.853, -5.463], [-0.032, 5.485, -5.304], [0.063, -0.063, -5.42], [1.562, 2.695, -5.125], [3.099, 5.436, -5.369], [-6.254, 3.602, -4.898], [3.141, 3.607, -4.89], [-3.148, 3.625, -4.871], [-1.638, 6.378, -4.734], [-1.55, 0.938, -4.994], [0.027, 3.639, -4.812], [1.578, 6.361, -4.822], [-6.291, 3.632, -2.846], [3.145, 3.632, -2.846], [-3.145, 3.632, -2.846], [-1.573, 6.356, -2.846], [-1.573, 0.908, -2.846], [0.0, 3.632, -2.846], [1.573, 6.356, -2.846], [-4.718, 2.724, -2.178], [-3.145, 5.448, -2.178], [-1.573, 2.724, -2.178], [0.0, 5.448, -2.178], [0.0, 0.0, -2.178], [1.573, 2.724, -2.178], [3.145, 5.448, -2.178], [-4.718, 2.724, -0.286], [-3.145, 5.448, -0.286], [-1.573, 2.724, -0.286], [0.0, 5.448, -0.286], [0.0, 0.0, -0.286], [1.573, 2.724, -0.286], [3.145, 5.448, -0.286], [-6.291, 3.632, 0.286], [3.145, 3.632, 0.286], [-3.145, 3.632, 0.286], [-1.573, 6.356, 0.286], [-1.573, 0.908, 0.286], [0.0, 3.632, 0.286], [1.573, 6.356, 0.286], [-6.291, 3.632, 2.252], [3.145, 3.632, 2.252], [-3.145, 3.632, 2.252], [-1.573, 6.356, 2.252], [-1.573, 0.908, 2.252], [0.0, 3.632, 2.252], [1.573, 6.356, 2.252], [-4.718, 2.724, 2.919], [-3.145, 5.448, 2.919], [-1.573, 2.724, 2.919], [0.0, 5.448, 2.919], [0.0, 0.0, 2.919], [1.573, 2.724, 2.919], [3.145, 5.448, 2.919], [-4.715, 2.724, 4.814], [-3.146, 5.452, 4.806], [-1.575, 2.728, 4.815], [0.004, 5.45, 4.816], [-0.004, -0.004, 4.81], [1.578, 2.723, 4.815], [3.146, 5.447, 4.808], [-6.296, 3.624, 5.38], [3.154, 3.636, 5.405], [-3.149, 3.645, 5.398], [-1.58, 6.351, 5.389], [-1.578, 0.906, 5.388], [0.003, 3.629, 5.371], [1.582, 6.356, 5.392], [-6.306, 3.614, 7.33], [-1.593, 0.902, 7.339], [0.012, 3.644, 7.321], [-1.579, 6.327, 7.346], [-3.156, 3.671, 7.359], [3.172, 3.647, 7.37], [1.581, 6.349, 7.353], [-1.576, 2.735, 7.96], [1.588, 2.718, 7.961], [-1.596, 8.145, 8.001], [-4.721, 2.728, 8.0], [0.004, 5.45, 7.982], [3.144, 5.451, 8.087], [-3.141, 5.469, 8.126], [-1.599, 2.729, 9.81], [1.612, 2.65, 9.816], [-1.627, 8.123, 9.865], [-4.726, 2.803, 9.867], [3.221, 5.467, 10.006], [-3.195, 5.489, 10.084], [-6.343, 3.587, 10.444], [0.069, 5.422, 10.257], [-1.542, 0.977, 10.542], [-3.122, 3.655, 10.522], [0.029, 3.281, 10.561], [3.042, 3.638, 10.609], [1.879, 6.58, 10.726], [-1.784, 6.512, 10.872], [0.024, 1.676, 12.044], [-3.367, 2.245, 12.308], [2.646, 3.517, 12.893], [-1.403, 6.656, 13.141], [-0.153, 4.201, 14.002], [-5.534, 3.36, 14.022], [4.229, 5.498, 14.125], [1.584, 6.271, 15.32], [0.016, 1.646, 15.406], [-1.199, 4.606, 16.876], [1.584, 3.655, 17.133], [4.311, 4.608, 17.056], [-4.736, 3.939, 17.091], [-2.555, 2.058, 17.262], [-0.672, 7.439, 17.248], [-0.04, 1.753, 18.752], [1.55, 6.088, 18.73]]}, "structure_relaxed_in_r2scan": {"lattice_angstrom": [[6.291, 5.448, 0.0], [-7.864, 2.724, 0.0], [1.189, 3.011, 34.932]], "species": ["Si", "Si", "Si", "Y", "Y", "Y", "Y", "Y", "N", "Y", "Si", "Si", "Si", "N", "Y", "Y", "N", "N", "N", "Y", "Ga", "Ga", "N", "N", "Ga", "Ga", "N", "N", "N", "N", "N", "Ga", "Ga", "Ga", "Al", "Al", "Al", "Al", "Al", "Al", "Al", "N", "N", "N", "N", "N", "N", "N", "Ga", "Ga", "Ga", "Ga", "Ga", "Ga", "Ga", "N", "N", "N", "N", "N", "N", "N", "Al", "Al", "Al", "Al", "Al", "Al", "Al", "N", "N", "N", "N", "N", "N", "N", "Ga", "Ga", "Ga", "Ga", "Ga", "Ga", "Ga", "N", "N", "N", "N", "N", "N", "N", "Al", "Al", "Al", "Al", "Al", "Al", "Al", "N", "N", "N", "N", "N", "N", "N", "Ga", "Ga", "Ga", "Ga", "Ga", "Ga", "Ga", "N", "N", "N", "N", "N", "N", "N", "Al", "Al", "Al", "Al", "Al", "Al", "N", "Y", "N", "N", "N", "N", "N", "N", "Y", "Y", "Y", "Y", "Si", "Si", "Si", "Y", "Y", "Y", "Si", "Y", "Y", "Si", "Si", "Y", "Y"], "cartesian_positions_angstrom": [[-0.629, 5.542, -14.877], [2.787, 2.763, -14.591], [-1.332, 1.124, -14.666], [-2.908, 3.561, -14.606], [2.229, 5.646, -14.602], [-6.426, 2.929, -14.472], [0.139, 3.3, -12.926], [5.14, 3.822, -12.751], [-2.205, 3.856, -12.522], [-2.426, 1.627, -11.554], [0.394, 0.671, -11.552], [2.52, 4.618, -11.672], [-1.844, 4.281, -10.892], [-1.972, 5.949, -10.735], [0.326, 6.356, -11.253], [3.043, 1.643, -11.016], [2.452, 5.965, -10.395], [-2.932, 3.38, -9.937], [-6.395, 2.801, -10.21], [6.205, 3.679, -8.558], [-3.128, 3.578, -8.041], [1.858, 6.238, -8.516], [0.266, 5.152, -8.98], [2.046, 2.56, -9.147], [0.717, 3.578, -10.147], [-6.218, 3.521, -8.4], [-1.496, 2.836, -7.247], [-4.717, 2.557, -7.517], [3.192, 5.41, -7.356], [6.415, 5.611, -7.356], [-3.303, 5.379, -7.319], [0.044, 4.156, -7.337], [2.801, 3.447, -7.631], [-1.512, 1.003, -7.635], [-4.728, 2.693, -5.539], [-3.15, 5.435, -5.442], [-1.588, 2.75, -5.339], [-0.023, 5.436, -5.292], [0.05, 0.02, -5.442], [1.575, 2.772, -5.333], [3.12, 5.451, -5.417], [-6.259, 3.648, -4.862], [3.166, 3.657, -4.791], [-3.175, 3.62, -4.836], [-1.591, 6.382, -4.823], [-1.57, 0.906, -4.866], [-0.015, 3.597, -4.713], [1.565, 6.362, -4.828], [-6.291, 3.632, -2.846], [3.145, 3.632, -2.846], [-3.145, 3.632, -2.846], [-1.573, 6.356, -2.846], [-1.573, 0.908, -2.846], [0.0, 3.632, -2.846], [1.573, 6.356, -2.846], [-4.718, 2.724, -2.178], [-3.145, 5.448, -2.178], [-1.573, 2.724, -2.178], [0.0, 5.448, -2.178], [0.0, 0.0, -2.178], [1.573, 2.724, -2.178], [3.145, 5.448, -2.178], [-4.718, 2.724, -0.286], [-3.145, 5.448, -0.286], [-1.573, 2.724, -0.286], [0.0, 5.448, -0.286], [0.0, 0.0, -0.286], [1.573, 2.724, -0.286], [3.145, 5.448, -0.286], [-6.291, 3.632, 0.286], [3.145, 3.632, 0.286], [-3.145, 3.632, 0.286], [-1.573, 6.356, 0.286], [-1.573, 0.908, 0.286], [0.0, 3.632, 0.286], [1.573, 6.356, 0.286], [-6.291, 3.632, 2.252], [3.145, 3.632, 2.252], [-3.145, 3.632, 2.252], [-1.573, 6.356, 2.252], [-1.573, 0.908, 2.252], [0.0, 3.632, 2.252], [1.573, 6.356, 2.252], [-4.718, 2.724, 2.919], [-3.145, 5.448, 2.919], [-1.573, 2.724, 2.919], [0.0, 5.448, 2.919], [0.0, 0.0, 2.919], [1.573, 2.724, 2.919], [3.145, 5.448, 2.919], [-4.716, 2.723, 4.818], [-3.147, 5.45, 4.809], [-1.576, 2.729, 4.819], [0.003, 5.449, 4.818], [-0.005, -0.005, 4.815], [1.577, 2.723, 4.82], [3.145, 5.447, 4.812], [-6.295, 3.624, 5.374], [3.155, 3.637, 5.395], [-3.15, 3.645, 5.392], [-1.578, 6.349, 5.383], [-1.579, 0.908, 5.382], [0.002, 3.632, 5.369], [1.581, 6.355, 5.389], [-6.3, 3.61, 7.333], [-1.596, 0.904, 7.342], [0.01, 3.648, 7.331], [-1.578, 6.323, 7.35], [-3.155, 3.669, 7.364], [3.174, 3.648, 7.369], [1.58, 6.346, 7.363], [-1.574, 2.736, 7.954], [1.588, 2.717, 7.939], [-1.596, 8.146, 7.973], [-4.716, 2.724, 7.992], [0.004, 5.451, 7.998], [3.145, 5.449, 8.074], [-3.143, 5.467, 8.11], [-1.602, 2.726, 9.82], [1.61, 2.639, 9.8], [-1.623, 8.121, 9.841], [-4.715, 2.797, 9.875], [3.221, 5.466, 10.011], [-3.207, 5.489, 10.083], [-6.335, 3.575, 10.397], [0.068, 5.422, 10.301], [-1.54, 0.969, 10.504], [-3.122, 3.662, 10.512], [0.038, 3.274, 10.55], [3.031, 3.637, 10.581], [1.889, 6.58, 10.729], [-1.799, 6.524, 10.848], [0.02, 1.631, 12.036], [-3.38, 2.27, 12.351], [2.554, 3.528, 12.851], [-1.53, 6.599, 13.129], [-0.296, 4.145, 13.922], [-5.608, 3.338, 13.982], [4.147, 5.466, 14.107], [1.433, 6.185, 15.287], [-0.064, 1.654, 15.372], [-1.253, 4.556, 16.977], [1.516, 3.63, 17.114], [4.234, 4.599, 17.034], [-4.819, 3.888, 17.03], [-2.626, 2.012, 17.139], [-0.742, 7.418, 17.18], [-0.131, 1.653, 18.728], [1.521, 6.102, 18.68]]}}], "notes_on_the_results": {"notes": ["in cell 1 one or more of the contact's atoms have at least four N neighbours, as in their nitride, which the mixed layer's thickness can miss; the barrier is that of this reacted interface", "in cell 1 the two interfaces together hold much more N than the semiconductor's formula gives, as the search could add and remove atoms; a real contact with less N to draw on could have another barrier", "in its cell the two crystals have mixed, so the interface isn't abrupt: the barrier there is that of the mixed layer found, and not of the contact's own crystal and face, and the interface energy includes the heat of that reaction, as far as this thin cell and short search let it go", "the search could add or remove atoms at the chemical potentials given, as if from a reservoir, and the interface energy includes what that gained; had the two crystals been their only source, with pure elements left over or the alloy's proportions shifted, the same cells would give 1.06 J/m², or less if those elements reacted in turn"]}, "run_times": ["structure search with the learned potential PET-MAD (149 atoms): 707 s on 16 vCPUs (AMD EPYC).", "r²SCAN relaxation in our DFT code (149 atoms): 312 s on 16 vCPUs (Intel Xeon).", "r²SCAN single point in our DFT code (149 atoms): 561 s on 16 vCPUs (Intel Xeon)."]}